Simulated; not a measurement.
{"formula": "CaMg3SiN4", "space_group": "I4_1/a", "property": "point defect", "of": {"defect": "Si vacancy"}, "method": {"name": "HSE06 supercell at one k-point, with the atoms held where r²SCAN left them after a search in PBEsol, and corrected for its size", "program": "VASP 6.6.1, with our DFT code for the band gap and the permittivities, and pydefect 0.10.1 for the correction"}, "notes": ["Charges from +4 to −4 were calculated, in a supercell of 72 atoms whose images lie 10.5 Å apart. There, at one mean-value k-point, away from Γ, VASP relaxed 70 defect structures with PBEsol, and then, with r²SCAN, the best at each charge that the defect held. A relaxation stops, often at its first step in the second functional, once it is predicted to gain under 4 meV more in the first or 8 meV in the second, and that gain is counted. One that runs out of steps may have up to 50 meV left. The size correction (after Kumagai and Oba) uses a static permittivity of 12.6 to 15.0 by axis.", "At a charge of −2 or above, the vacancy's holes can bond the anions around it in many ways. So further starting structures brought those anions together, or moved one towards the empty site. The most promising new structures, if any, were also relaxed in r²SCAN, and count where it finds them clearly lower. A still lower one isn't ruled out.", "Only the nearest neighbours are listed, so longer bonds may be left out.", "The remaining notes are on the crystal's structure and ground state.", "The gap in r²SCAN is typically 20 to 30% too narrow, by our tests."], "caution": "Some of these results are doubtful; see the notes after them.", "values": {"host_band_gap_eV": 3.7, "stable_charges": [4, 3, 2, 1, -1, -2, -3, -4], "transition_levels": [{"charges": "+4/+3", "above_valence_band_eV": 0.6, "below_conduction_band_eV": 3.11}, {"charges": "+3/+2", "above_valence_band_eV": 0.98, "below_conduction_band_eV": 2.72}, {"charges": "+2/+1", "above_valence_band_eV": 1.39, "below_conduction_band_eV": 2.32}, {"charges": "+1/-1", "above_valence_band_eV": 2.15, "below_conduction_band_eV": 1.56}, {"charges": "-1/-2", "above_valence_band_eV": 2.19, "below_conduction_band_eV": 1.52}, {"charges": "-2/-3", "above_valence_band_eV": 2.24, "below_conduction_band_eV": 1.46}, {"charges": "-3/-4", "above_valence_band_eV": 2.47, "below_conduction_band_eV": 1.23}]}, "structure": {"origin_choice": 2, "cell": {"a": 11.376, "c": 13.413}, "sites": [["Ca", "16f", 0.2255, 0.0148, 0.4037], ["Mg", "16f", 0.0067, 0.3841, 0.3221], ["Mg", "16f", 0.0155, 0.0886, 0.0605], ["Mg", "16f", 0.0294, 0.094, 0.5612], ["Si", "16f", 0.0399, 0.0693, 0.8032], ["N", "16f", 0.0398, 0.3992, 0.9137], ["N", "16f", 0.0539, 0.4289, 0.699], ["N", "16f", 0.0877, 0.4226, 0.1843], ["N", "16f", 0.0992, 0.42, 0.4537]], "relaxed_in": "r²SCAN", "starting_structure": "a measured one from the Crystallography Open Database"}, "ground_state": {"method": "r²SCAN", "program": "our DFT code", "energy_above_hull_meV_per_atom": 0, "magnetic_order": "none"}, "notes_on_the_results": {"notes": ["VASP then ran HSE06 on nine of the defect's structures and on the perfect cell, with the atoms held. Those are the states that were stable in r²SCAN or might become so, and the hybrid hasn't tested any other charge. The valence-band top is the perfect cell's highest level, moved by r²SCAN's step from its k-point to the true top, and the gap of 3.7 eV is HSE06's by our DFT code.", "As the Fermi level rises through the gap, the defect's charge goes from +4 to +3, then +2, then +1, then −1, then −2, then −3, then −4. (+4/+3) lies 0.60 eV above the valence-band top and 3.11 eV below the conduction-band bottom. (+3/+2) lies 0.98 eV above the valence-band top and 2.72 eV below the conduction-band bottom. (+2/+1) lies 1.39 eV above the valence-band top and 2.32 eV below the conduction-band bottom. (+1/−1) lies 2.15 eV above the valence-band top and 1.56 eV below the conduction-band bottom. It takes more than one electron at once (negative U), and there the charge 0 lies 0.20 eV higher. (−1/−2) lies 2.19 eV above the valence-band top and 1.52 eV below the conduction-band bottom. (−2/−3) lies 2.24 eV above the valence-band top and 1.46 eV below the conduction-band bottom. (−3/−4) lies 2.47 eV above the valence-band top and 1.23 eV below the conduction-band bottom.", "Counting from the valence-band top, the study from r²SCAN's energies, in the same gap, has (+4/+3) at 0.64 eV; (+3/+2) at 0.84 eV; (+2/+1) at 1.40 eV; (+1/−1) at 2.07 eV; (−1/−3) at 2.12 eV; (−3/−4) at 2.61 eV.", "At a charge of −4, its 4 nearest N (at first 1.76 Å away) move by 0.2 to 0.5 Å outwards. At a charge of −3, with one unpaired electron and 83% of the atoms' spin on two N, its 4 nearest N (at first 1.76 Å away) move by 0.2 to 0.6 Å outwards. At a charge of −2, its 4 nearest N (at first 1.76 Å away) move by up to 0.6 Å outwards and 0.2 Å inwards, and two N have formed a bond of 1.59 Å. At a charge of −1, with one unpaired electron and 83% of the atoms' spin on two N, one N atom nearby moves 1.0 Å, and then has 1 N at 1.40 Å, while 2 other N atoms move 0.5 to 0.6 Å. At a charge of +1, with one unpaired electron and 52% of the atoms' spin on two Mg, three N and one Ca, one N atom nearby moves 2.2 Å, into the empty site, and then has 2 N at 1.34 Å.", "At a charge of +2, HSE06 leaves a force of 1.3 eV/Å, net of any in the perfect cell, on an atom, so that state might gain up to some tenths of an eV by relaxing.", "The charges −2 and −3 are stable by 0.11 eV at most, which is within this method's error, so they may not all be stable. HSE06 often makes so wide a gap too narrow, by a few tenths of an eV or, in the widest, by over 2 eV, so levels may lie further from one edge or both than is given, and one just inside the true gap may be missed."], "on_the_method": {"known_error": "This sort of defect wasn't checked systematically, but donors' levels deeper than 0.1 eV were 0.3 eV from measured ones on average, and anion vacancies' 0.5 eV."}}, "run_times": {"this_property": ["Our DFT code, r²SCAN single point (72 atoms, 16 k-points): 9 s on 16 vCPUs (AMD EPYC).", "Our DFT code, HSE06 single point with band energies (72 atoms, 2×2×2 k-mesh, bands at 1 k-point): 2.9 min on 32 vCPUs (AMD EPYC).", "Our DFT code, r²SCAN single point with band energies (72 atoms, 3×3×3 k-mesh, bands at 4 k-points): 15 s on 16 vCPUs (AMD EPYC).", "Our DFT code, r²SCAN DFPT Γ-point phonons, permittivity and Born charges with their ground state (72 atoms, 16 k-points, further k-points of its own for the field's response): 6.1 min on 16 vCPUs (AMD EPYC).", "pydefect, finite-size charge corrections, 75 runs: 2 to 4 s each on 4 vCPUs, summing to 3.0 min.", "Its runs, timed or not, include those on the perfect crystal, and the semilocal search for the defect's structures."]}}